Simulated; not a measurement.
{"formula": "Au2HfGa", "space_group": "I4/mmm", "property": "Bader charges", "method": {"name": "r²SCAN, with Bader's analysis of the density", "program": "our DFT code", "known_error": "In our tests on over 100 crystals, our DFT code's and VASP's mean charges of an element differed by 0.01 e in the median, and by about 0.3 e at most, in perchlorates, where our DFT code's match a calculation with all the electrons."}, "notes": ["A Bader charge is not an oxidation state: in a salt it's usually smaller, and in an alloy it also counts how the atoms share the space.", "Our own script averages the atoms' charges, and gives any maximum of the density on a bond between two like atoms of a non-metal or metalloid to those atoms.", "Electrons between the atoms, as in an electride, count as an atom's unless the density has a maximum there.", "The values leave out spin–orbit coupling."], "structure": {"cell": {"a": 4.287, "c": 7.776}, "sites": [["Au", "4d", 0, 0.5, 0.25], ["Hf", "2a", 0, 0, 0], ["Ga", "2b", 0, 0, 0.5]], "relaxed_in": "r²SCAN", "starting_structure": "a calculated one from the Alexandria database"}, "values": {"mean_charges_e": {"Au": -0.97, "Hf": 1.81, "Ga": 0.13}, "mean_basin_volumes_Å3": {"Au": 21.4, "Hf": 13.3, "Ga": 15.2}}, "ground_state": {"method": "r²SCAN", "program": "our DFT code", "energy_above_hull_meV_per_atom": 97, "magnetic_order": "none"}, "run_times": {"this_property": ["Our DFT code, r²SCAN single point with Bader charges (4 atoms, 3,456 k-points): 25 s on 4 vCPUs (Intel Xeon)."]}}